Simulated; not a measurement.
{"formula": "W4Mo4Cr", "space_group": "Fmmm", "property": "optical response and colour of a metal", "method": {"name": "r²SCAN", "program": "dft", "known_error": "In our tests on 21 metals, its reflectance near 633 nm missed the measured one by 4 percentage points in the median, but by 19 to 28 in copper, TiN and AuAl₂, and in an earlier test by 38 in VN."}, "notes": ["The spectrum is that of independent particles, without local fields or spin–orbit coupling. The free electrons' damping isn't calculated, but taken as 0.1 eV. The transitions between bands are smeared by 0.1 eV, and their lifetimes, which would smooth peaks and dips, are left out.", "A reflectance is a flat surface's at normal incidence, and the colour is that of its mirror reflection in daylight. They and ε are means over polarisations. The film is free-standing and has that mean ε, and the sunlight is AM1.5G. The sphere is far smaller than the wavelength, and a value for a range is a mean over photon energy.", "The lowest plasmon is taken as the first energy at which ε₁ rises through zero with an ε₂ under 2, or under 5 if that zero is sharp. The strongest peak of energy loss can lie far higher. Over 8 eV ε₁ often grazes zero, so the plasmon can be many eV wide, and another zero could have counted. Its energy hasn't been tested against measurement.", "The remaining notes are on the crystal's structure and ground state.", "r²SCAN puts the magnetic metals Cr, Fe and Co too low in energy beside many of their compounds, so one that has been made can seem unstable, most of all where that element is among its competing phases."], "values": {"unscreened_plasma_energy_of_free_electrons_eV": 7.34, "least_unscreened_plasma_energy_over_polarisations_eV": 6.95, "polarisation_of_plasmon_and_onset": "none, as they are those of the mean ε", "lowest_plasmon_eV": 10.9, "interband_onset_eV": null, "reflectance_percent": {"450 nm": 58, "550 nm": 58, "633 nm": 57, "650 nm": 57}, "permittivity_at_633_nm": {"ε1": 3.4, "ε2": 28}, "interband_ε2": {"0.5 eV": 30, "0.75 eV": 28, "1 eV": 23, "1.25 eV": 23, "1.5 eV": 29, "2 eV": 28, "3 eV": 20, "5 eV": 25}, "colour_CIELAB": {"L*": 81, "a*": -1, "b*": 0, "C*": 1}, "sunlight_absorbed_by_an_opaque_piece_percent": 36, "daylight_through_a_10_nm_film_percent": 15, "width_of_hyperbolic_range_eV": 0.0, "absorption_of_a_small_sphere_in_water_um2_per_um3": {"400 to 700 nm": 9.9, "700 to 1350 nm": 4.6}, "mean_interband_ε2_from_800_to_2500_nm": 26}, "structure": {"cell": {"a": 4.423, "b": 9.395, "c": 13.304}, "sites": [["W", "8h", 0, 0.3354, 0], ["W", "8i", 0, 0, 0.3338], ["Mo", "16m", 0, 0.1661, 0.1646], ["Cr", "4a", 0, 0, 0]], "relaxed_in": "r²SCAN", "starting_structure": "a calculated one from the Alexandria database"}, "ground_state": {"method": "r²SCAN", "program": "dft", "energy_above_hull_meV_per_atom": 80, "magnetic_order": "none"}, "notes_on_the_results": {"notes": ["The free electrons' plasma energy is 7.34 eV (7.5 along a, 7.5 along b and 6.9 along c). The mean ε₁ first rises through zero at 1.66 eV, but with an ε₂ of 29 that is too damped to count as a plasmon. The lowest zero that is sharp, or has little loss, is the plasmon at 10.90 eV.", "Up to 8 eV, the mean ε₂ of the transitions between bands has local peaks of 29 at 2.4 eV and 25 at 4.9 eV. It is already over 1 at 0.3 eV, the lowest energy that is looked at, so no onset is given. A clear window, in which it stays under 1 just above the plasmon, is looked for only where the plasmon lies under 5 eV.", "The absorption of a small sphere of it in water has no strong, clear peak between 0.5 and 5 eV, but rises to 21 μm² per μm³ by 5 eV. The sphere's plasmon needs ε₁ near −3.5 and a small ε₂.", "From 4.54 eV to 4.68 eV, ε₁ is negative for one polarisation and positive for another. But to count as hyperbolic it has to be larger in size than ε₂ in both, and no such range is 0.05 eV wide. Within that stretch it comes nearest at 4.61 eV, where ε is −0.92 + 24i along a, −0.31 + 24i along b and 0.89 + 23i along c."]}, "run_times": {"this_property": ["r²SCAN single point with independent-particle optics (9 atoms, 480 k-points, 240-point k-mesh for the optics, 154 bands, k·p interpolation between the k-points): 4.9 min on 4 vCPUs (AMD EPYC)."]}}